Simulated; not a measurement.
{"formula": "SrTeO4", "space_group": "Pbcn", "property": "Seebeck coefficient against doping and temperature", "of": {"carriers": "holes"}, "method": {"name": "Boltzmann equation at a constant relaxation time, on r²SCAN's bands with spin–orbit coupling", "program": "The DFT code and BoltzTraP2 26.3.1", "known_error": "In our only tests with gaps over 1 eV in r²SCAN, on three oxides and TiCoSb, whose gaps reach 2.2 eV, it fell short of all 14 measured coefficients, typically by a third. Our checks add no k-points between the lines that a note describes, so a value can occasionally be off by several times what they show, above all where many bands cross near an edge, as in a supercell."}, "notes": ["Each mass is that of one parabolic band with as many holes and the same conductivity or Seebeck coefficient.", "While one sign of carrier conducts, the coefficient depends on how the relaxation time changes with energy, and not on its length. The second set of values has scattering in proportion to the density of states, which in doped crystals missed measurements by more, nearly always falling short, and sometimes had the wrong sign.", "Doping only moves the Fermi level in the static crystal's bands, which is crude at 10²¹ per cm³. Phonon drag and polarons are left out, and whether the crystal can be so doped or so heated isn't calculated.", "The remaining notes are on the crystal's structure and ground state.", "The gap in r²SCAN is typically 20 to 30% too narrow, by our tests."], "caution": "Some of these results are doubtful; see the notes after them.", "structure": {"cell": {"a": 5.6, "b": 13.15, "c": 5.03}, "sites": [["Sr", "4c", 0, 0.1664, 0.25], ["Te", "4c", 0, 0.4302, 0.25], ["O", "8d", 0.1874, 0.4577, 0.5724], ["O", "8d", 0.2143, 0.3333, 0.1314]], "relaxed_in": "r²SCAN", "starting_structure": "a measured one from the Crystallography Open Database"}, "values": {"net_doping_per_cm3": [1e+18, 1e+19, 1e+20, 1e+21], "seebeck_coefficient_microvolt_per_K": {"300 K": [728, 530, 334, 160], "600 K": [813, 614, 417, 222], "900 K": [842, 644, 446, 247]}, "seebeck_coefficient_with_scattering_by_density_of_states_microvolt_per_K": {"300 K": [661, 462, 267, 95], "600 K": [757, 559, 362, 173], "900 K": [805, 606, 408, 213]}, "seebeck_coefficient_by_axis_microvolt_per_K": {"a": {"300 K": [727, 529, 333, 158], "600 K": [810, 612, 414, 219], "900 K": [839, 641, 442, 244]}, "b": {"300 K": [671, 472, 277, 96], "600 K": [749, 551, 353, 158], "900 K": [809, 610, 413, 220]}, "c": {"300 K": [741, 543, 348, 174], "600 K": [825, 627, 429, 233], "900 K": [851, 652, 454, 255]}}, "conductivity_over_relaxation_time_1e18_per_ohm_m_s": {"300 K": [0.0078, 0.078, 0.77, 6.9], "600 K": [0.0058, 0.058, 0.58, 5.5], "900 K": [0.0044, 0.044, 0.44, 4.2]}, "conductivity_over_relaxation_time_by_axis_1e18_per_ohm_m_s": {"a": {"300 K": [0.016, 0.16, 1.5, 14], "600 K": [0.012, 0.12, 1.1, 11], "900 K": [0.0086, 0.086, 0.86, 8.2]}, "b": {"300 K": [0.0012, 0.012, 0.12, 0.8], "600 K": [0.00055, 0.0055, 0.054, 0.43], "900 K": [0.00033, 0.0033, 0.033, 0.29]}, "c": {"300 K": [0.0065, 0.065, 0.64, 6.1], "600 K": [0.0054, 0.054, 0.54, 5.2], "900 K": [0.0043, 0.043, 0.43, 4.2]}}, "fermi_level_below_the_valence_band_top_eV": {"300 K": [-0.15, -0.09, -0.03, 0.04], "600 K": [-0.37, -0.25, -0.13, -0.01], "900 K": [-0.61, -0.43, -0.26, -0.07]}, "conductivity_mass_in_electron_masses": {"300 K": [3.6, 3.6, 3.7, 4.1], "600 K": [4.8, 4.8, 4.9, 5.2], "900 K": [6.4, 6.4, 6.4, 6.7]}, "seebeck_mass_in_electron_masses": {"300 K": [6.2, 6.2, 6.2, 6.7], "600 K": [5.9, 5.9, 5.9, 5.8], "900 K": [5.0, 5.0, 4.9, 4.8]}, "highest_power_factor_over_relaxation_time_1e10_W_per_m_K2_s": {"300 K": 18, "600 K": 27, "900 K": 26}, "doping_at_that_power_factor_per_cm3": {"300 K": 1e+21, "600 K": 1e+21, "900 K": 1e+21}, "seebeck_coefficient_at_that_power_factor_microvolt_per_K": {"300 K": 160, "600 K": 222, "900 K": 247}, "gap_of_these_bands_eV": 3.19}, "ground_state": {"method": "r²SCAN", "program": "dft", "energy_above_hull_meV_per_atom": 0, "magnetic_order": "none"}, "notes_on_the_results": {"notes": ["The bands have a gap of 3.19 eV, against a gap of 3.18 eV without spin–orbit coupling.", "The sums count the calculated bands' states within 1.2 eV of the band edges, with BoltzTraP2's limit on the Fermi function's argument (fd._FD_XMAX) set to 60. For the second set, our script finds the mean squared velocity at each energy in bins of 0.005 meV, on up to eight randomly shifted k-meshes.", "BoltzTraP2 interpolated the bands from 450 k-points that symmetry leaves distinct, and misses further points near the edges by about 2 meV. The crystal's lattice planes lie up to 13.2 Å apart, so each k-point near a band edge was put on a line of 16 across the zone, at right angles to those planes. As a check, the sums were repeated with lines of half as many, and with a Fourier series that is smoother from one line to the next, each time with other random shifts. That changes the given tables of Seebeck coefficients and conductivities by 4% or less, with a coefficient's size taken as at least 86 μV/K and at most 500.", "The values without an axis are for grains of all orientations side by side. It can conduct under 5% as well along b as it does at best, so the coefficient there is of little use.", "The highest power factor is sought among the dopings of 10¹⁷ to 10²¹ per cm³ that give the coefficient the carriers' own sign, and leave the Fermi level within 0.5 eV of the gap. At 300, 600 and 900 K it is still rising at one of those limits."]}, "run_times": {"this_property": ["r²SCAN+SOC single point with band energies, 5 runs (24 atoms, 24 k-points): from 36 s (bands at 27 k-points) to 4.8 min (bands at 174 k-points) on 16 vCPUs, summing to 12 min.", "BoltzTraP2, band interpolation and Boltzmann transport, 3 runs (24 atoms, 18 bands): from 19 s (245 irreducible k-points) to 30 s (450 irreducible k-points) on 4 vCPUs (AMD EPYC), summing to 70 s.", "Together these used 3.2 vCPU-hours."]}}